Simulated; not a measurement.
{"formula": "YCoGa2", "space_group": "Pnma", "property": "plasma frequency and Fermi velocity", "method": {"name": "r²SCAN", "program": "The DFT code and BoltzTraP2 26.3.1", "known_error": "In our tests on 28 metals, its plasma frequencies missed the measured ones by 13% in the median and were mostly too high, most of all in the magnets Fe and FeSn, at 1.7 and 2.6 times the measured."}, "notes": ["BoltzTraP2 interpolated the bands from 360 irreducible k-points. The sums over the Fermi surface are at 300 K, without spin–orbit coupling. The plasma frequency is Drude's, unscreened. All electrons are taken to have one mean free path λ, which isn't calculated. Correlations that make electrons heavier are left out.", "These are the figures of the magnetic order that is given, and can change much with that order.", "The remaining notes are on the crystal's structure and ground state.", "r²SCAN puts the magnetic metals Cr, Fe and Co too low in energy beside many of their compounds, so one that has been made can seem unstable, most of all where that element is among its competing phases."], "caution": "The crystal's structure or ground state is in some doubt; see the notes after the results.", "structure": {"cell": {"a": 7.455, "b": 6.601, "c": 5.558}, "sites": [["Y", "4c", 0.0373, 0.25, 0.1141], ["Co", "4c", 0.3787, 0.25, 0.8632], ["Ga", "8d", 0.1698, 0.0565, 0.603]], "relaxed_in": "r²SCAN", "starting_structure": "a calculated one from the Alexandria database"}, "values": {"plasma_frequency_eV": 2.54, "rms_fermi_velocity_1e5_m_per_s": 2.88, "resistivity_times_mean_free_path_1e-16_ohm_m2": 23.0, "lowest_plasma_frequency_eV": 1.53, "highest_plasma_frequency_eV": 3.38, "resistivity_times_mean_free_path_along_best_axis_1e-16_ohm_m2": 13.0, "resistivity_times_mean_free_path_along_worst_axis_1e-16_ohm_m2": 53.1}, "ground_state": {"method": "r²SCAN", "program": "dft", "energy_above_hull_meV_per_atom": 94, "magnetic_order": "antiferromagnetic"}, "notes_on_the_results": {"notes": ["The plasma frequency is 3.38 eV along c, 2.38 along a and 1.53 along b, with a root mean square of 2.54. On their own k-mesh, these sums have 0.51 states per eV and atom at the Fermi level.", "The resistivity times λ is 13.0 × 10⁻¹⁶ Ω m² along c, 28.9 along a and 53.1 along b, with a harmonic mean of 23.0.", "The remaining notes are on the crystal's structure and ground state.", "Another structure of this formula, one built by analogy with a form of GdCoGa₂, in space group Cmmm, lies 59 meV per atom below the crystal.", "Only some starts reach its moments, and DFT often gives such a metal moments that the real one lacks, so this one's may not be real."]}, "run_times": {"this_property": ["r²SCAN single point with band energies, 5 runs (16 atoms, 336 k-points, spin-polarised): from 33 s (bands at 60 k-points) to 4.8 min (bands at 320 k-points) on 16 vCPUs, summing to 13 min.", "BoltzTraP2, band interpolation and Boltzmann transport, 3 runs (16 atoms, 14 bands): from 3 s (60 irreducible k-points) to 5 s (360 irreducible k-points) on 4 vCPUs (Intel Xeon), summing to 11 s.", "Together these used 3.5 vCPU-hours."]}}